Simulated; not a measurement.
{"material": "amorphous Zr₆₇Hf₃₃ oxide", "nominal_atomic_percent": {"Hf": 11.0, "O": 66.67, "Zr": 22.33}, "how_its_cells_were_made": "The learned potential PET-MAD-S 1.6 cooled 6 melts of about 100 atoms (starting temperature 4200 to 4500 K) at 93 to 99 K/ps, with its pressure corrected to DFT's, to 45% of their starting temperature, and then to 300 K in a few ps. VASP, in r²SCAN+rVV10 without spin, then relaxed each glass's atoms and volume at 0 K. Springs kept the hot anions from pairing. So fast a quench leaves more disorder than a real glass has, and the composition may really crystallise or unmix.", "cell": "Number 2 of 6. One cell's values scatter about the glass's.", "atoms_in_the_cell": {"Hf": 11, "O": 66, "Zr": 22}, "structure": {"method": "A learned potential's quench, last relaxed in r²SCAN+rVV10 by our DFT code.", "cubic_cell_side_angstrom": 10.599, "positions_angstrom": {"Hf": [[9.12, 5.97, 4.65], [9.43, 3.69, 7.32], [8.68, 8.58, 6.91], [4.05, 1.7, 2.53], [6.06, 8.46, 8.9], [7.09, 6.52, 1.28], [3.94, 8.71, 2.16], [3.41, 4.75, 2.0], [5.97, 4.68, 3.96], [7.1, 1.52, 4.82], [7.47, 0.84, 8.04]], "O": [[0.04, 5.04, 6.12], [7.12, 10.16, 4.0], [7.76, 1.43, 1.9], [4.35, 8.38, 10.09], [7.39, 3.29, 3.78], [10.46, 7.78, 6.74], [5.9, 5.99, 10.04], [2.79, 0.48, 3.52], [8.16, 7.76, 5.17], [7.36, 7.96, 10.42], [5.28, 2.35, 0.99], [8.18, 5.06, 6.21], [2.19, 6.82, 6.16], [5.4, 6.54, 4.86], [3.02, 10.36, 8.43], [5.94, 1.28, 6.65], [5.19, 1.36, 4.2], [3.22, 1.37, 6.25], [7.33, 7.28, 7.71], [9.99, 6.82, 9.17], [7.06, 2.1, 9.72], [0.21, 4.29, 8.79], [3.01, 6.84, 1.29], [1.99, 5.33, 3.33], [3.84, 4.48, 10.6], [9.91, 4.64, 3.35], [8.92, 1.26, 3.96], [7.48, 6.04, 3.37], [2.62, 9.95, 1.07], [10.4, 0.87, 1.84], [2.06, 7.53, 9.02], [10.5, 9.9, 4.1], [0.46, 2.4, 4.05], [5.6, 7.65, 2.11], [3.06, 2.68, 8.49], [5.01, 10.5, 1.76], [1.22, 1.66, 9.75], [5.74, 4.17, 5.95], [0.05, 7.12, 4.03], [9.92, 3.06, 0.63], [8.53, 10.27, 0.45], [0.51, 2.5, 6.66], [2.92, 4.04, 5.92], [9.35, 6.58, 1.08], [8.01, 8.38, 2.36], [8.39, 2.34, 6.27], [5.43, 9.08, 6.76], [0.72, 10.36, 6.54], [8.41, 10.5, 6.27], [1.03, 5.19, 0.64], [2.94, 9.2, 5.88], [8.15, 4.53, 8.73], [9.29, 1.71, 8.53], [2.61, 2.89, 1.49], [0.23, 9.83, 9.69], [4.23, 3.59, 3.46], [0.19, 8.65, 1.45], [4.67, 8.95, 4.11], [8.2, 9.55, 8.6], [4.79, 6.74, 7.85], [5.48, 5.11, 1.94], [6.02, 10.45, 9.26], [7.76, 4.58, 0.78], [2.12, 8.39, 3.26], [2.53, 5.17, 8.63], [5.46, 3.91, 8.44]], "Zr": [[3.78, 6.37, 9.73], [4.12, 7.51, 6.08], [0.97, 6.21, 7.86], [0.86, 6.76, 2.15], [1.26, 10.27, 2.55], [9.57, 4.99, 10.39], [4.44, 10.54, 5.57], [6.04, 3.86, 10.43], [4.31, 3.04, 6.9], [6.44, 0.7, 0.52], [8.72, 10.22, 2.62], [9.95, 1.14, 10.35], [6.63, 5.36, 7.54], [10.16, 1.05, 5.55], [9.38, 8.4, 10.44], [1.32, 4.07, 4.83], [2.26, 9.32, 9.8], [1.98, 3.59, 10.03], [1.14, 8.53, 5.29], [9.34, 2.82, 2.65], [1.82, 1.18, 7.76], [6.61, 8.16, 3.89]]}}, "density": {"method": "The volume that VASP's r²SCAN+rVV10 gave after the learned potential's quench.", "known_error": "It was 4% from the measured density (root mean square) in 45 oxide glasses and dense films.", "g_per_cm3": 7.01}, "thermal_conductivity": {"method": "Calculated by the harmonic theory of Allen and Feldman, in r²SCAN+rVV10 without spin, by our plane-wave PAW DFT code. That relaxed the cell's atoms again at its volume, to 0.003 eV/Å, and found its force constants by perturbation theory, at 500 eV and Γ. They were interpolated to 4×4×4 wavevectors, with the long-ranged forces of the Born charges. A mode's diffusivity sums its couplings to the others by the heat flux, and we gave that sum's delta function a Gaussian's standard deviation of 1.2 meV, which is four spacings of the lower half of the modes. The modes have Bose–Einstein statistics, and the structure is frozen at every temperature. Anharmonicity, the long free paths of sound waves, any electrons' heat and a film's interfaces are left out.", "known_error": "It usually reads low, and it failed its check on films. For about 55 bulk oxide glasses at room temperature, it gave a median 0.8 of the measured value, and 0.65 to 1.1 for eight in ten. About a quarter of those were measured as diffusivities, which we multiplied by our own heat capacities. For 19 oxide and nitride films the median was 0.8 too, but that range was 0.5 to 1.6, and it predicted the changes between one laboratory's films no better than assuming none. In–Zn and In–Ga–Zn oxides read 0.45 to 0.75, and no oxide of Hf or Zr could be checked. Other temperatures are nearly unchecked, and the cold values can be much lower still, as Si₃N₄'s was at 100 K.", "at_300_k_w_per_m_k": 0.979, "along_x_y_and_z_at_300_k_w_per_m_k": [0.976, 1.02, 0.945], "by_temperature_w_per_m_k": {"100 K": 0.464, "150 K": 0.66, "200 K": 0.804, "250 K": 0.906, "300 K": 0.979, "400 K": 1.07, "500 K": 1.12, "600 K": 1.15}}, "dielectric_response": {"method": "Perturbation theory in r²SCAN+rVV10 by our DFT code, on a shifted 2×2×2 mesh, with the ions' part from the harmonic modes at Γ. One soft mode can dominate that part in a cell.", "known_error": "These weren't themselves checked against measurements. In 356 oxide cells both constants were a median 2% above those of a method in VASP, whose static constant erred by about 25% against measured oxides. That one was 1.6 to 1.8 times too high for five of nine films with much La or Zr, and only 0.4 to 0.6 of the four highest measured constants, those of Nb₂O₅, SrTa₂O₆, LaLuO₃ and a bismuth borate.", "electronic_dielectric_constant": 4.74, "static_dielectric_constant": 21.4, "mean_born_charges_e": {"Hf": 5.1, "O": -2.57, "Zr": 5.15}}, "run_times": ["r²SCAN+rVV10 relaxation, perturbation theory with a field and Allen–Feldman sums in our DFT code (99 atoms): 687 s on 16 vCPUs (AMD EPYC)."]}